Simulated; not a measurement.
{"material": "TaGe2", "space_group": "P6_222 (180)", "method": "Plane-wave PAW DFT in our DFT code, on a perfect, fully ordered crystal, which may really be disordered, or stable only at another pressure or temperature. The main method, r²SCAN, relaxed it at 0 K within its space group, and searched its primitive cell for a lower electronic or magnetic state. Its Fermi surface is in r²SCAN, PBEsol, LAK (the meta-GGA of Lebeda, Aschebrock and Kümmel), HSE06 and r²SCAN with spin–orbit coupling, all from that structure and any moments, with no further search. Spin–orbit coupling is left out unless it's named. The interpolated bands were cut into sheets at a row of energies, for a thermal mean at 295 K, and Chambers's formula was summed over the electrons' semiclassical orbits on them, without magnetic breakdown. Except in any section on phonons, the scattering isn't calculated. Every state is assumed to have either the same mean free path λ or the same relaxation time, whose size then cancels from the weak-field Hall coefficient. In r²SCAN with spin–orbit coupling the sheets are the program's coarser ones, since the run with the usual ones failed. The Hall tensors for assumed scattering in r²SCAN with spin–orbit coupling, at 295 K, and any bands' parts of them, come instead from further runs, in which our own code summed the weak-field limit of Chambers's formula over the sheets' triangles, with no orbits. Those sheets were cut at the usual accuracy, though in r²SCAN with spin–orbit coupling without the program's optional refinement.", "definitions": "The Hall tensor R is that of E = (R B) × J, and is negative for electrons. Its mean is a third of its trace. The Hall density is 1/|eR|, from that mean, and counts the carriers only for a single round pocket. ρλ is the resistivity times an equal path, and its mean is that of the mean conductivity. The Hall mobility is the size of the mean R over the mean resistivity, so in an anisotropic metal it mixes directions. It's left out where the anisotropy is extreme, or puts it above the mobility for every choice of axes. The ballistic conductance is per area of the named plane. x lies along a, y in the plane of a and b, and z at right angles to both.", "tests": "Our tests, as shares of a Hall tensor's largest component (or of 0.5e-10 m³/C, if that is more), for assumed scattering: in the main method, finer meshes and sheets moved about 4,000 metals' tensors at 0 K by a median 0.3%, about one in 100 by over 10%, and the worst by 56%. Our own sum over the triangles stands in for the orbits where the usual sheets failed, where ρλ differs over tenfold between directions, or where the tensors at 0 and 295 K lie very far apart. In PBEsol, VASP with BoltzTraP2 repeated 131 cells of up to 8 atoms within a median 2.5% for equal paths and 5% for equal times, though a tenth were over about 20% off, and the worst 73%. The finer settings moved the mean transverse magnetoresistance at 100 T nm by a median 0.3% of itself and up to 20%, where it's over 0.001%. HSE06's k-mesh is twice as coarse as the others', and neither it nor the phonons' meshes were tested.", "lab_check": "Our Hall coefficients missed their lab check, which was fixed beforehand for equal paths. In 15 nonmagnetic compounds at room temperature, two of them silicides and none an aluminide, the main method's differed from the measured ones by a median 59%, with one sign wrong, and 5 of 14 elements' signs were wrong too. For equal times the compounds' differed by 57%, with no sign wrong. With the phonons' own scattering they differed by 39%, with no sign wrong, in the 14 that gave a value. Most of the measurements are of films or were read off figures, and three doubtful ones were left out. Other studies of three of our worst misses, which we looked for only afterwards, differ from those used by up to tenfold and lie nearer to ours, so these figures may overstate our errors up to twofold.", "series": ["The Ge–Ta system: Hall coefficients"], "with_the_phonons'_scattering": "Its phonons weren't calculated, so its stability is unchecked too.", "Hall_coefficient_at_295_K_for_assumed_scattering_1e-10_m3_C": {"r²SCAN": {"equal_mean_free_paths": {"field along a": 3.63, "field along c": 4.73, "mean": 3.99}, "equal_relaxation_times": {"field along a": 1.15, "field along c": 0.679, "mean": 0.995}}, "PBEsol": {"equal_mean_free_paths": {"field along a": 3.79, "field along c": 4.18, "mean": 3.92}, "equal_relaxation_times": {"field along a": 1.57, "field along c": 0.114, "mean": 1.08}}, "LAK": {"equal_mean_free_paths": {"field along a": 3.37, "field along c": 5.2, "mean": 3.98}, "equal_relaxation_times": {"field along a": 0.691, "field along c": 1.29, "mean": 0.892}}, "HSE06": {"equal_mean_free_paths": {"field along a": 3.27, "field along c": 5.39, "mean": 3.98}, "equal_relaxation_times": {"field along a": 0.557, "field along c": 1.05, "mean": 0.721}}, "r²SCAN with spin–orbit coupling": {"equal_mean_free_paths": {"field along a": 4.43, "field along c": 3.76, "mean": 4.21}, "equal_relaxation_times": {"field along a": 1.34, "field along c": 0.225, "mean": 0.967}}}, "its_mean_for_equal_paths": {"sign": "All 5 methods with a value have it positive, though they share that assumption.", "range_across_methods_1e-10_m3_C": 0.29, "as_percent_of_their_mean_size": 7.2}, "from_that_mean": {"r²SCAN": {"sign": "as of holes", "Hall_density_1e22_per_cm3": 1.56, "Hall_density_per_atom": 0.25, "Hall_mobility_for_each_nm_of_path_cm2_V_s": 2.3}, "PBEsol": {"sign": "as of holes", "Hall_density_1e22_per_cm3": 1.59, "Hall_density_per_atom": 0.255, "Hall_mobility_for_each_nm_of_path_cm2_V_s": 2.27}, "LAK": {"sign": "as of holes", "Hall_density_1e22_per_cm3": 1.57, "Hall_density_per_atom": 0.252, "Hall_mobility_for_each_nm_of_path_cm2_V_s": 2.28}, "HSE06": {"sign": "as of holes", "Hall_density_1e22_per_cm3": 1.57, "Hall_density_per_atom": 0.251, "Hall_mobility_for_each_nm_of_path_cm2_V_s": 2.29}, "r²SCAN with spin–orbit coupling": {"sign": "as of holes", "Hall_density_1e22_per_cm3": 1.48, "Hall_density_per_atom": 0.238, "Hall_mobility_for_each_nm_of_path_cm2_V_s": 2.33}}, "by_band_in_r²SCAN_for_equal_paths": {"about": "The bands near the Fermi level, upwards in energy, but for those with next to no part. Two that a screw axis sticks together on a face of the zone count as one.", "bands": [{"percent_of_the_conductivity": 23.0, "part_of_the_mean_Hall_coefficient_1e-10_m3_C": 2.27}, {"percent_of_the_conductivity": 76.9, "part_of_the_mean_Hall_coefficient_1e-10_m3_C": 1.74}, {"percent_of_the_conductivity": 0.0, "part_of_the_mean_Hall_coefficient_1e-10_m3_C": -0.021}]}, "magnetoresistance": {"about": "The rise of the resistivity in a field, in % and to no finer than 0.001, for equal paths. It depends only on the field times the path. A mean is over fields and currents along x, y and z. These values have no lab check.", "transverse_mean": {"r²SCAN": {"100 T nm": 1.4, "1000 T nm": 41.0}, "PBEsol": {"100 T nm": 1.5, "1000 T nm": 42.0}, "LAK": {"100 T nm": 1.4, "1000 T nm": 39.0}, "HSE06": {"100 T nm": 1.4, "1000 T nm": 40.0}, "r²SCAN with spin–orbit coupling": {"100 T nm": 1.5, "1000 T nm": 39.0}}, "longitudinal_mean": {"r²SCAN": {"100 T nm": 0.61, "1000 T nm": 16.0}, "PBEsol": {"100 T nm": 0.67, "1000 T nm": 17.0}, "LAK": {"100 T nm": 0.58, "1000 T nm": 15.0}, "HSE06": {"100 T nm": 0.58, "1000 T nm": 14.0}, "r²SCAN with spin–orbit coupling": {"100 T nm": 0.62, "1000 T nm": 15.0}}, "in_r²SCAN_at_100_T_nm": {"field along x": {"current along x": 0.68, "current along y": 1.2, "current along z": 1.6}, "field along y": {"current along x": 1.2, "current along y": 0.66, "current along z": 1.6}, "field along z": {"current along x": 1.5, "current along y": 1.5, "current along z": 0.5}}}, "Fermi_surface": {"r²SCAN": {"rho_lambda_1e-16_ohm_m2": {"along a": 16.2, "along c": 20.2, "mean": 17.3}, "mean_speed_1e5_m_s": 5.24, "ballistic_conductance_1e15_S_m2": {"(0001)": 0.389, "(10-10)": 0.432, "(11-20)": 0.448, "(10-11)": 0.441}}, "PBEsol": {"rho_lambda_1e-16_ohm_m2": {"along a": 16.2, "along c": 19.8, "mean": 17.2}, "mean_speed_1e5_m_s": 4.99, "ballistic_conductance_1e15_S_m2": {"(0001)": 0.396, "(10-10)": 0.434, "(11-20)": 0.449, "(10-11)": 0.441}}, "LAK": {"rho_lambda_1e-16_ohm_m2": {"along a": 16.3, "along c": 20.5, "mean": 17.4}, "mean_speed_1e5_m_s": 5.37, "ballistic_conductance_1e15_S_m2": {"(0001)": 0.383, "(10-10)": 0.428, "(11-20)": 0.445, "(10-11)": 0.439}}, "HSE06": {"rho_lambda_1e-16_ohm_m2": {"along a": 16.3, "along c": 20.0, "mean": 17.4}, "mean_speed_1e5_m_s": 5.86, "ballistic_conductance_1e15_S_m2": {"(0001)": 0.389, "(10-10)": 0.428, "(11-20)": 0.444, "(10-11)": 0.44}}, "r²SCAN with spin–orbit coupling": {"rho_lambda_1e-16_ohm_m2": {"along a": 16.7, "along c": 21.6, "mean": 18.0}, "mean_speed_1e5_m_s": 5.25, "ballistic_conductance_1e15_S_m2": {"(0001)": 0.363, "(10-10)": 0.418, "(11-20)": 0.431, "(10-11)": 0.425}}}, "at_0_K": {"Hall_coefficient_1e-10_m3_C": {"r²SCAN": {"equal_mean_free_paths": {"field along a": 4.28, "field along c": 6.52, "mean": 5.02}, "equal_relaxation_times": {"field along a": 1.35, "field along c": 1.03, "mean": 1.24}}}, "largest_change_of_a_component_with_finer_meshes_and_sheets_in_r²SCAN": {"equal_mean_free_paths": {"1e-10_m3_C": 0.014, "percent_of_the_largest_component": 0.2}, "equal_relaxation_times": {"1e-10_m3_C": 0.015, "percent_of_the_largest_component": 1.1}}}, "copper_calculated_likewise": {"Hall_coefficient_at_295_K_1e-10_m3_C": {"with_the_phonons'_scattering": {"r²SCAN": -0.399, "PBEsol": -0.389, "RPBE": -0.477}, "equal_mean_free_paths": {"r²SCAN": -0.357, "PBEsol": -0.358, "LAK": -0.35, "HSE06": -0.375}, "equal_relaxation_times": {"r²SCAN": -0.452, "PBEsol": -0.453, "LAK": -0.444, "HSE06": -0.472}}, "transverse_magnetoresistance_at_100_T_nm_percent": {"r²SCAN": 0.027, "PBEsol": 0.027, "LAK": 0.027, "HSE06": 0.028}}, "structure_in_r²SCAN": {"conventional_cell": {"lengths_A": [4.9697, 4.9697, 6.7439], "angles_deg": [90.0, 90.0, 120.0]}, "primitive_vectors_A": [[4.9697, 0.0, 0.0], [-2.4848, 4.3038, 0.0], [0.0, 0.0, 6.7439]], "fractional_sites": [["Ta", 0.5, 0.0, 0.0], ["Ta", 0.0, 0.5, 0.6667], ["Ta", 0.5, 0.5, 0.3333], ["Ge", 0.1635, 0.3271, 0.0], ["Ge", 0.6729, 0.8365, 0.6667], ["Ge", 0.1635, 0.8365, 0.3333], ["Ge", 0.8365, 0.6729, 0.0], ["Ge", 0.3271, 0.1635, 0.6667], ["Ge", 0.8365, 0.1635, 0.3333]]}, "run_times": ["r²SCAN relaxation of the crystal, with a search for lower electronic states, in our DFT code (9 atoms): 93 s on 32 vCPUs (Intel Xeon).", "r²SCAN Fermi sheets at 295 K, with their orbits in a magnetic field, in our DFT code (9 atoms): 84 s on 16 vCPUs (AMD EPYC).", "r²SCAN Fermi sheets at 0 K, with their orbits in a magnetic field, in our DFT code, 2 runs (9 atoms): 58 to 60 s each on 16 vCPUs (Intel Xeon).", "PBEsol Fermi sheets at 295 K, with their orbits in a magnetic field, in our DFT code (9 atoms): 77 s on 16 vCPUs (Intel Xeon).", "LAK Fermi sheets at 295 K, with their orbits in a magnetic field, in our DFT code (9 atoms): 57 s on 16 vCPUs (AMD EPYC).", "HSE06 Fermi sheets at 295 K, with their orbits in a magnetic field, in our DFT code (9 atoms): 268 s on 16 vCPUs (Intel Xeon).", "r²SCAN with spin–orbit coupling Fermi sheets at 295 K, with their orbits in a magnetic field, in our DFT code, in which at least one calculation stopped for want of memory: 95 s on 16 vCPUs (AMD EPYC).", "r²SCAN with spin–orbit coupling Fermi sheets at 295 K, with their orbits in a magnetic field, in our DFT code (9 atoms): 80 s on 16 vCPUs (Intel Xeon).", "r²SCAN with spin–orbit coupling Fermi sheets at 295 K, for the sum over their triangles, in our DFT code (9 atoms): 156 s on 16 vCPUs (Intel Xeon)."]}